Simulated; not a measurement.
{"material": "amorphous Si₇₃Mg₂₇ oxynitride with 23% N", "family": "silicate glasses and oxynitrides", "design": {"base": "Si", "second": "Mg", "second_percent": 27, "third": null, "third_percent": 0, "fourth": null, "fourth_percent": 0, "nitrogen": 23}, "nominal_atomic_percent": {"Mg": 10.58, "N": 13.99, "O": 46.82, "Si": 28.61}, "method": "One cell of this glass, which learned potentials quenched from the melt and DFT then relaxed. One cell's values scatter about the glass's. Springs kept the hot anions from pairing. So fast a quench leaves more disorder than a real glass has, and the composition may really crystallise or unmix. VASP then calculated the cells in r²SCAN+rVV10 at one k-point, without spin. A cell counts as relaxed if no force is over 0.15 eV/Å. A learned potential proposes how the ions follow a strain or a field, and directions in which it slides are pinned. That can leave one cell's modulus a fifth too high. The moduli are Voigt's averages, an upper bound. Neighbours are counted within 1.32 times the cation's usual distance to its three nearest anions, and their means are over the cations. The mean bond length averages each kind of bond's median. The formation energy is from the elements' crystals and molecules, whose runs had their own cutoff and k-meshes, with no correction. The electrons' responses are plain r²SCAN's. The spectrum is of independent electrons on a finer mesh, with the empty bands raised by HSE06's shift. Tauc's line is fitted where α is 30,000 to 200,000 per cm, and no gap is given where it ends well below the cells' lowest transitions. The index is at 633 nm, from ε∞ in a finite field, with that spectrum's dispersion.", "check_against_measurements": {"summary": "Against measurements on dense films and bulk glasses of oxides and oxynitrides, this method's mean error, and its root-mean-square error in a change, were: density 1% low and 5% (45 cases); Young's modulus 18% low and 21% (29 cases); index 1% high and 3% (34 cases); dielectric constant κ 3% low and 37% (76 cases); Tauc gap 13% low and 23% (31 cases, and 1 with no value). Over amorphous materials of all sorts, they were 1% high and 2% for 50 bond lengths, and 1% high and 13% for 53 coordination numbers. No formation energy or thermal conductivity was compared.", "properties": {"density": {"bar": "met", "least_change_taken_as_resolved": "12%"}, "Young's modulus": {"bar": "missed, with an error in a change of 21% (23% among films), against a bar of 11% and 64% for predicting no change", "least_change_taken_as_resolved": "26%"}, "refractive index": {"bar": "missed, with an error in a change of 4.1% among films, against a bar of 3.5% and 19% for predicting no change", "least_change_taken_as_resolved": "7%"}, "dielectric constant κ": {"bar": "missed, with an error in a change of 37% (45% among films), against a bar of 15% and 90% for predicting no change", "least_change_taken_as_resolved": "45%"}, "Tauc gap": {"bar": "missed, with an error in a change of 23%, against a bar of 9% and 39% for predicting no change", "least_change_taken_as_resolved": "26%"}, "mean bond length": {"bar": "missed, with an error in a change of 2.7% among films, against a bar of 2% and 22% for predicting no change", "least_change_taken_as_resolved": "4%"}, "mean coordination number": {"bar": "missed, with an error in a change of 13% (15% among films), against a bar of 10% and 69% for predicting no change", "least_change_taken_as_resolved": "17%"}}}, "atoms_in_the_cell": {"Mg": 11, "N": 14, "O": 48, "Si": 29}, "density_g_per_cm3": 2.682, "youngs_modulus_gpa": 107.047, "mean_coordination": 4.125, "mean_bond_length_angstrom": 1.773, "formation_energy_ev_per_atom": -2.484, "bulk_modulus_gpa": 67.966, "shear_modulus_gpa": 43.251, "failures": [], "structure_from_the_learned_potential": {"cubic_cell_side_angstrom": 10.849, "positions_angstrom": {"Mg": [[0.604, 8.228, 0.302], [5.075, 6.022, 9.777], [2.416, 2.461, 5.814], [2.016, 6.552, 3.278], [6.971, 6.001, 3.852], [4.758, 4.82, 6.126], [10.256, 8.076, 7.787], [2.576, 4.631, 0.537], [4.523, 9.785, 10.218], [0.893, 10.637, 6.886], [10.305, 6.9, 4.76]], "N": [[6.313, 1.831, 10.54], [1.919, 1.404, 7.554], [6.491, 4.231, 2.742], [3.331, 6.559, 4.897], [6.433, 9.944, 9.706], [0.151, 10.669, 8.717], [0.406, 2.685, 4.173], [0.854, 5.407, 4.681], [4.319, 1.783, 6.429], [2.013, 1.319, 2.326], [6.069, 6.372, 5.536], [8.338, 2.466, 4.334], [0.573, 10.727, 4.342], [4.502, 8.636, 1.059]], "O": [[5.471, 6.083, 1.158], [2.888, 9.356, 3.283], [8.465, 3.358, 9.663], [7.816, 0.038, 1.159], [2.118, 9.838, 0.737], [8.441, 10.514, 4.487], [9.688, 3.919, 6.2], [10.092, 5.069, 8.517], [0.048, 2.652, 9.088], [3.297, 7.995, 8.126], [0.838, 8.04, 4.106], [3.955, 3.319, 0.462], [9.761, 6.665, 6.554], [1.691, 1.304, 10.418], [9.433, 9.196, 2.514], [10.526, 4.539, 0.106], [10.112, 0.905, 2.255], [8.589, 0.645, 9.67], [10.064, 4.623, 2.676], [9.951, 1.2, 5.988], [2.929, 5.931, 9.775], [6.575, 7.281, 9.961], [6.07, 3.427, 5.365], [4.008, 0.626, 0.499], [3.882, 10.349, 7.958], [5.248, 5.746, 7.866], [0.862, 7.641, 9.241], [6.425, 2.899, 7.984], [2.913, 4.241, 6.093], [6.965, 7.98, 7.58], [7.272, 7.947, 1.67], [7.746, 5.353, 7.389], [1.792, 4.67, 2.331], [8.868, 8.874, 9.065], [1.694, 6.235, 7.218], [9.888, 6.959, 1.266], [2.263, 9.463, 5.985], [6.945, 1.006, 6.193], [6.211, 4.366, 10.398], [6.279, 1.428, 3.647], [8.686, 6.908, 3.619], [10.216, 9.42, 6.278], [4.096, 1.845, 9.128], [4.716, 8.721, 5.849], [2.026, 7.481, 1.557], [8.1, 5.227, 0.971], [10.112, 9.892, 0.257], [5.431, 7.502, 3.365]], "Si": [[9.902, 10.559, 5.21], [6.535, 4.807, 1.158], [6.54, 6.449, 7.157], [6.751, 3.029, 3.835], [7.189, 0.355, 10.491], [2.367, 0.656, 0.89], [4.58, 2.025, 10.663], [9.983, 3.855, 9.557], [7.141, 8.516, 9.141], [9.666, 5.285, 1.267], [9.644, 10.286, 9.542], [7.497, 0.97, 4.663], [0.661, 4.287, 3.441], [2.979, 8.792, 1.721], [6.889, 3.103, 9.533], [5.909, 2.219, 6.561], [3.588, 1.157, 7.777], [9.326, 10.525, 1.587], [8.759, 7.76, 2.264], [2.181, 6.861, 8.652], [5.655, 7.651, 1.716], [1.661, 9.365, 4.368], [3.59, 9.082, 6.943], [2.165, 5.636, 5.749], [9.781, 2.658, 5.191], [0.634, 1.208, 3.172], [0.944, 1.304, 8.972], [4.809, 7.338, 4.925], [9.325, 5.232, 7.105]]}}, "structure_relaxed_by_dft": {"cubic_cell_side_angstrom": 10.82, "positions_angstrom": {"Mg": [[0.605, 8.211, 0.301], [5.049, 6.015, 9.757], [2.413, 2.445, 5.779], [2.008, 6.534, 3.266], [6.954, 5.973, 3.832], [4.754, 4.789, 6.12], [10.236, 8.051, 7.781], [2.581, 4.637, 0.551], [4.492, 9.748, 10.143], [0.889, 10.621, 6.854], [10.266, 6.897, 4.754]], "N": [[6.298, 1.838, 10.524], [1.914, 1.413, 7.533], [6.442, 4.213, 2.733], [3.313, 6.564, 4.889], [6.408, 9.929, 9.661], [0.153, 10.633, 8.684], [0.409, 2.677, 4.174], [0.844, 5.397, 4.677], [4.314, 1.778, 6.41], [2.024, 1.323, 2.324], [6.057, 6.351, 5.52], [8.316, 2.435, 4.303], [0.584, 10.698, 4.336], [4.493, 8.623, 1.034]], "O": [[5.442, 6.069, 1.147], [2.892, 9.325, 3.273], [8.445, 3.355, 9.654], [7.793, 0.042, 1.164], [2.096, 9.809, 0.734], [8.416, 10.456, 4.466], [9.632, 3.911, 6.177], [10.072, 5.059, 8.496], [0.04, 2.641, 9.054], [3.295, 7.979, 8.127], [0.829, 8.017, 4.081], [3.954, 3.32, 0.491], [9.724, 6.655, 6.541], [1.681, 1.308, 10.391], [9.424, 9.176, 2.512], [10.503, 4.52, 0.118], [10.088, 0.917, 2.256], [8.565, 0.655, 9.641], [10.025, 4.605, 2.682], [9.912, 1.185, 5.969], [2.924, 5.911, 9.767], [6.558, 7.258, 9.931], [6.067, 3.408, 5.345], [3.995, 0.613, 0.478], [3.864, 10.331, 7.958], [5.214, 5.741, 7.851], [0.858, 7.618, 9.226], [6.426, 2.887, 7.955], [2.912, 4.223, 6.054], [6.943, 7.968, 7.551], [7.258, 7.937, 1.651], [7.712, 5.334, 7.398], [1.786, 4.659, 2.33], [8.845, 8.845, 9.048], [1.696, 6.213, 7.209], [9.865, 6.944, 1.258], [2.26, 9.432, 5.973], [6.935, 0.979, 6.175], [6.186, 4.365, 10.355], [6.254, 1.398, 3.626], [8.661, 6.885, 3.608], [10.198, 9.375, 6.259], [4.085, 1.881, 9.105], [4.717, 8.704, 5.842], [2.024, 7.453, 1.543], [8.069, 5.214, 0.976], [10.091, 9.873, 0.257], [5.419, 7.483, 3.349]], "Si": [[9.877, 10.514, 5.19], [6.502, 4.788, 1.147], [6.514, 6.435, 7.144], [6.731, 3.004, 3.812], [7.163, 0.357, 10.464], [2.36, 0.655, 0.886], [4.571, 2.028, 10.645], [9.961, 3.846, 9.538], [7.12, 8.501, 9.111], [9.636, 5.271, 1.272], [9.618, 10.264, 9.514], [7.477, 0.944, 4.64], [0.655, 4.276, 3.442], [2.977, 8.766, 1.707], [6.873, 3.099, 9.507], [5.907, 2.197, 6.543], [3.578, 1.174, 7.761], [9.306, 10.505, 1.586], [8.738, 7.745, 2.257], [2.178, 6.837, 8.64], [5.641, 7.639, 1.699], [1.662, 9.334, 4.354], [3.589, 9.06, 6.934], [2.16, 5.622, 5.732], [9.751, 2.646, 5.172], [0.646, 1.209, 3.168], [0.938, 1.296, 8.945], [4.803, 7.319, 4.91], [9.288, 5.221, 7.092]]}}, "run_times": ["melt and quench on the learned potential PET-MAD-S 1.6 (with VASP's single points, to correct its pressure), 6 runs (99 to 102 atoms): 2,831 to 7,971 s each on 4 vCPUs (AMD EPYC, Intel Xeon).", "r²SCAN+rVV10 relaxation in VASP, 6 runs (99 to 102 atoms): 210 to 701 s each on 16 vCPUs (AMD EPYC, Intel Xeon).", "r²SCAN response to a field in VASP, 4 runs (99 to 102 atoms): 970 to 1,853 s each on 16 vCPUs (AMD EPYC).", "r²SCAN+rVV10 force constants in VASP, 4 runs (99 to 102 atoms): 534 to 832 s each on 16 vCPUs (AMD EPYC).", "r²SCAN+rVV10 elastic constants in VASP, 6 runs (99 to 102 atoms): 567 to 904 s each on 16 vCPUs (AMD EPYC, Intel Xeon).", "HSE06 levels in VASP, 4 runs (99 to 102 atoms): 84 to 164 s each on 16 vCPUs (AMD EPYC, Intel Xeon).", "r²SCAN optical spectrum in VASP, 4 runs (99 to 102 atoms): 337 to 679 s each on 16 vCPUs (AMD EPYC, Intel Xeon).", "r²SCAN response to a field in VASP (again, by damped steps, as the Born charges had missed their sum rule) (100 atoms): 1,496 s on 16 vCPUs (AMD EPYC)."]}